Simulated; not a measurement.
{"formula": "CsSbF4", "space_group": "Pbam", "property": "point defect", "of": {"defect": "Sr on Cs's site", "site": ["Cs", "4h", 0.1384, 0.7624, 0.5]}, "method": {"name": "r²SCAN supercell at one k-point, searched from several starting structures in PBEsol, corrected for its size, and set against HSE06's band edges", "program": "VASP 6.6.1, with our DFT code for the band edges and the permittivity, and pydefect 0.10.1 for the correction"}, "notes": ["Charges from +1 to −1 were calculated, in a supercell of 96 atoms whose images lie 11.5 Å apart. There, at one mean-value k-point, away from Γ, VASP relaxed twelve defect structures with PBEsol, and then, with r²SCAN, the best at each charge that the defect held. A relaxation stops, often at its first step in the second functional, once it is predicted to gain under 4 meV more in the first or 8 meV in the second, and that gain is counted. One that runs out of steps may have up to 50 meV left. The size correction (after Kumagai and Oba) uses a static permittivity of 7.0 to 15.1 by axis. Of two sites it is on the one that is lowest at a charge of +1, by 0.14 eV in PBEsol. Its other charges were started only there, and on another site its levels may differ.", "The remaining notes are on the crystal's structure and ground state.", "The gap of a halide in r²SCAN is typically 25 to 35% too narrow, by our tests."], "caution": "Some of these results are doubtful; see the notes after them.", "values": {"host_band_gap_eV": 5.84, "stable_charges": [1, 0, -1], "transition_levels": [{"charges": "+1/0", "above_valence_band_eV": 3.16, "below_conduction_band_eV": 2.68, "kind": "electron localised at the defect"}, {"charges": "0/-1", "above_valence_band_eV": null, "below_conduction_band_eV": null}], "formation_energy_with_fermi_level_at_valence_band_top_eV": {"+1": -1.87, "0": 1.28, "-1": 6.67}, "formation_energy_with_fermi_level_in_mid_gap_eV": 1.05, "growth_for_these_energies": {"favours_the_defect": "most", "chemical_potentials_from_elements_at_0_K_eV": {"Sr": -5.95, "Cs": -2.94}, "in_equilibrium_with": ["elemental Sb", "solid SrF₂ from the Materials Project", "solid SrSbF₅ from the Materials Project"]}, "unpaired_electrons": {"+1": 0, "0": 1, "-1": 0}, "capture_of_a_carrier": {"charge_before": 0, "captures": "hole", "zero_phonon_line_eV": 3.16, "relaxation_energy_eV": 2.69, "mean_phonon_energy_meV": 25, "huang_rhys_factor": 106.6, "classical_barrier_to_nonradiative_capture_eV": 0.02, "emission_peak_if_radiative_eV": null, "emission_width_at_300_K_eV": null}}, "structure": {"cell": {"a": 9.619, "b": 15.702, "c": 6.342}, "sites": [["Cs", "4g", 0.0914, 0.1155, 0], ["Cs", "4h", 0.1384, 0.7624, 0.5], ["Sb", "4g", 0.0292, 0.3712, 0], ["Sb", "4h", 0.2129, 0.499, 0.5], ["F", "4g", 0.112, 0.7182, 0], ["F", "4h", 0.1627, 0.0966, 0.5], ["F", "8i", 0.1106, 0.2949, 0.2236], ["F", "8i", 0.1237, 0.5857, 0.2442], ["F", "8i", 0.1596, 0.9524, 0.2796]], "relaxed_in": "r²SCAN", "starting_structure": "a measured one from the Crystallography Open Database"}, "ground_state": {"method": "r²SCAN", "program": "our DFT code", "energy_above_hull_meV_per_atom": 0, "magnetic_order": "none"}, "notes_on_the_results": {"notes": ["Aligned by the mean electrostatic potential, HSE06's valence-band top lies 0.54 eV below r²SCAN's, and its conduction-band bottom 0.23 eV above r²SCAN's, whose gap is 5.07 eV with the supercell's settings. These values leave out spin–orbit coupling, which narrows the ground state's gap by 0.06 eV. Unless it is said below, a deep level stays put while those edges move, so its depth changes by that edge's shift.", "At the level (+1/0) the electron is localised on a single Sb (one with 5 F neighbours). Its energy is taken from the orbital that it fills, in the distorted cell with that orbital empty, since r²SCAN would spread it out, and moves with the conduction-band bottom from r²SCAN to HSE06. The level (0/−1) isn't settled, since if the localised electron comes out too deep, it comes out too near the conduction band. The crossing (+1/−1) doesn't depend on that, and lies 4.27 eV above the valence-band top.", "At a charge of +1, it has 10 F at 2.50 to 3.44 Å, where Cs had 12 F at 3.03 to 3.65 Å (of which 2 F are now 3.80 to 4.29 Å away), and lies 0.5 Å off the site, and 2 F atoms have moved 0.8 to 1.1 Å towards the defect's site. At a charge of −1, it has 8 F at 2.26 to 3.09 Å, where Cs had 12 F at 3.03 to 3.65 Å (of which 4 F are now 3.63 to 3.89 Å away), and lies 0.7 Å off the site, and one F atom has moved 2.0 Å towards the defect's site. At a charge of 0 the defect has the localised electron. 67% of its orbital is on one Sb, with 24% in all on three F nearby. The Sb's 5 bonds to F, of 1.93 to 2.41 Å, change by between −0.01 and +1.03 Å. The Sb moves 0.85 Å relative to those neighbours. A bond breaks between one F and one Sb, which part from 2.17 to 3.19 Å.", "At a charge of 0 the defect can capture a hole from the valence-band top, which frees 3.16 eV. The atoms then move, by 14.4 amu^½ Å in mass-weighted distance, and give 2.69 eV to phonons, so the emission peaks at 0.46 eV. Of that relaxation, 0.43 eV is the correction for the cell's size, mostly for the ions' polarisation beyond it. The motion and its forces are only those within the cell. By the forces that set off that motion, the phonons' mean energy is 25 meV, and so the Huang–Rhys factor is 107. That makes the band 0.61 eV wide at half its height in the cold, and 0.91 eV at 300 K. The two states' parabolas cross 0.02 eV up, which is the classical barrier to capture without light. Any error in HSE06's gap passes into these energies. Stiff modes rule the phonons' mean energy, so the Huang–Rhys factor is a lower bound. By these energies so much of what the capture frees goes to phonons that it would hardly give light, so its peak and width are only for information. The hole is taken from its band's edge, though by this method it first traps itself in this crystal, by 1.67 eV, which would lower the zero-phonon line by as much. In our tests in GaN, this method's emission peaks were 0.15 to 0.9 eV too low.", "At a charge of −1 at least one starting structure didn't settle, or rearranged the whole cell, and is left out.", "By this method an electron also traps itself in the perfect crystal, by 1.92 eV, so no more than the rest of its depth binds it to the defect.", "These numbers aren't settled, and are only for information. Counted from the valence-band top, the runs put the level (0/−1) at 5.38 eV.", "F₂ is taken as no richer than at 1000 K and 1 bar, and all else is at 0 K. With the Fermi level less than 1.87 eV above the valence-band top its energy is below zero, so it would form until it had pushed the Fermi level back.", "Only the nearest neighbours are listed, so longer bonds may be left out. HSE06 often makes so wide a gap too narrow, by a few tenths of an eV or, in the widest, by over 2 eV, so levels may lie further from one edge or both than is given, and one just inside the true gap may be missed. The edges' error also passes into the formation energies of charged states, and of those with a shallow or localised carrier."], "on_the_method": {"known_error": "Twenty donors' levels were 0.15 eV from measured ones on average, but the seven deeper than 0.1 eV were 0.4 off and the worst 1.4; formation energies were 0.5 eV off for Schottky and Frenkel pairs, nearly all in halides, and a like calculation of neutral oxygen vacancies was 0.8 eV off."}}, "run_times": {"this_property": ["Our DFT code, r²SCAN single point (48 atoms, 12 k-points): 34 s on 4 vCPUs (Intel Xeon).", "Our DFT code, HSE06 single point with band energies (48 atoms, 6 k-points, bands at 3 k-points): 5.5 min on 32 vCPUs (Intel Xeon).", "Our DFT code, r²SCAN single point with band energies (48 atoms, 30 k-points, bands at 4 k-points): 24 s on 16 vCPUs (Intel Xeon).", "Our DFT code, r²SCAN DFPT Γ-point phonons, permittivity and Born charges with their ground state (48 atoms, 12 k-points, further k-points of its own for the field's response): 5.9 min on 16 vCPUs (Intel Xeon).", "pydefect, finite-size charge corrections, 20 runs: 2 to 6 s each on 4 vCPUs, summing to 58 s.", "Its runs, timed or not, include those on the perfect crystal, and any on an element, but not those behind its hull of competing phases."]}}